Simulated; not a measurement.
{"formula": "Cd3ZnO4", "space_group": "Pmn2_1", "property": "point defect", "of": {"defect": "Zn vacancy"}, "method": {"name": "HSE06 supercell at one k-point, with the atoms held where r²SCAN left them after a search in PBEsol, and corrected for its size", "program": "VASP 6.6.1, with our DFT code for the band gap and the permittivities, and pydefect 0.10.1 for the correction", "known_error": "This sort of defect wasn't checked systematically, but donors' levels deeper than 0.1 eV were 0.3 eV from measured ones on average, and anion vacancies' 0.5 eV; it binds localised holes less deeply than our study in r²SCAN, by up to 2 eV in the widest gaps."}, "notes": ["Charges from +4 to −2 were calculated, in a supercell of 64 atoms whose images lie 10.9 Å apart. There, at one mean-value k-point, away from Γ, VASP relaxed 48 defect structures with PBEsol, and then, with r²SCAN, the best at each charge that the defect held. A relaxation stops, often at its first step in the second functional, once it is predicted to gain under 4 meV more in the first or 8 meV in the second, and that gain is counted. One that runs out of steps may have up to 50 meV left. The size correction (after Kumagai and Oba) uses a static permittivity of 10.8 to 11.8 by axis, from our DFT code's perturbation theory with r²SCAN. That functional gives this crystal a direct gap of only 0.27 eV, so the permittivity is a rough one, from a coarse k-mesh that avoids the points of high symmetry.", "VASP then ran HSE06 on six of the defect's structures and on the perfect cell, with the atoms held. Those are the states that were stable in r²SCAN or might become so, and the hybrid hasn't tested any other charge. The valence-band top is the perfect cell's highest level, moved by r²SCAN's step from its k-point to the true top, and the gap of 1.3 eV is HSE06's by our DFT code.", "Only the nearest neighbours are listed, so longer bonds may be left out.", "The remaining notes are on the crystal's structure and ground state.", "The gap of an oxide of Zn, Cd, In or tetravalent Sn in r²SCAN is often half the real one."], "caution": "Some of these results are doubtful; see the notes after them.", "structure": {"cell": {"a": 7.052, "b": 6.117, "c": 5.57}, "sites": [["Cd", "2a", 0, 0.1581, 0], ["Cd", "4b", 0.2477, 0.3307, 0.498], ["Zn", "2a", 0, 0.8292, 0.4963], ["O", "2a", 0, 0.1361, 0.6028], ["O", "2a", 0, 0.8259, 0.1433], ["O", "4b", 0.233, 0.6771, 0.6003]], "relaxed_in": "r²SCAN", "starting_structure": "a calculated one from the Alexandria database"}, "values": {"host_band_gap_eV": 1.3, "stable_charges": [2, 0, -1, -2], "further_charges_may_be_stable": true, "transition_levels": [{"charges": "+2/0", "above_valence_band_eV": 0.79, "below_conduction_band_eV": 0.52}, {"charges": "0/-1", "above_valence_band_eV": 0.98, "below_conduction_band_eV": 0.33}, {"charges": "-1/-2", "above_valence_band_eV": 1.19, "below_conduction_band_eV": 0.12}]}, "ground_state": {"method": "r²SCAN", "program": "our DFT code", "energy_above_hull_meV_per_atom": 62, "magnetic_order": "none"}, "notes_on_the_results": {"notes": ["As the Fermi level rises through the gap, the defect's charge goes from +2 to 0, then −1, then −2. (+2/0) lies 0.79 eV above the valence-band top and 0.52 eV below the conduction-band bottom. It takes more than one electron at once (negative U), and there the charge +1 lies 0.10 eV higher. (0/−1) lies 0.98 eV above the valence-band top and 0.33 eV below the conduction-band bottom. (−1/−2) lies 1.19 eV above the valence-band top and 0.12 eV below the conduction-band bottom.", "Counting from the valence-band top, the study from r²SCAN's energies, in the same gap, has (+2/0) at 0.62 eV; (0/−1) at 1.03 eV; (−1/−2) at 1.14 eV. That study's energy at a charge of −1 isn't plain r²SCAN's, whose self-interaction tends to spread a carrier. The trapped hole's energy is taken from its orbital, as calculated in the same structure without that carrier.", "At a charge of −2, its 4 nearest O (at first 1.97 Å away) move about 0.25 Å outwards. At a charge of −1, with one unpaired electron and 85% of the atoms' spin on one O, its 4 nearest O (at first 1.97 Å away) move about 0.2 Å outwards. At a charge of 0, one O atom nearby moves 1.2 Å, and then has 1 O at 1.52 Å, while one other O atom moves 0.6 Å. At a charge of +2, one O atom nearby moves 2.0 Å, into the empty site, and then has 2 O at 1.47 Å.", "At a charge of +4, HSE06 leaves a force of 1.6 eV/Å, net of any in the perfect cell, on an atom of a localised state that misses being stable by 0.28 eV, so that state might gain up to some tenths of an eV by relaxing. With self-interaction taken out, the study in r²SCAN traps a hole 1.14 eV from the valence-band top, at a charge of −1. Methods can differ by half an eV or more on such a carrier, even on one structure.", "At a charge of 0 or above, the vacancy's holes can bond the anions around it in many ways. So further starting structures brought those anions together, or moved one towards the empty site. The most promising new structures, if any, were also relaxed in r²SCAN, and count where it finds them clearly lower. A still lower one isn't ruled out. That near the conduction-band bottom, and at so high a charge, (−1/−2) may not lie in the gap at all, given the error of the correction for the cell's size.", "The study in r²SCAN has these doubts, which the hybrid hasn't tested. With the Fermi level at the conduction-band bottom, Cd on Zn's site and a distant vacancy of Cd together cost 0.5 eV less, so there this vacancy may turn into such a pair.", "The charge −1 is stable by only 0.10 eV, which is within this method's error, so it may not be stable at all."]}, "run_times": {"this_property": ["Our DFT code, r²SCAN single point (16 atoms, 48 k-points): 9 s on 4 vCPUs (AMD EPYC 9R45).", "Our DFT code, HSE06 single point (16 atoms, 64 k-points): 3.6 min on 16 vCPUs (AMD EPYC 7R43).", "Our DFT code, r²SCAN single point with band energies (16 atoms, 72 k-points, bands at 4 k-points): 23 s on 4 vCPUs (Intel Xeon 6975P-C).", "Our DFT code, r²SCAN DFPT permittivity and Born charges with their ground state (16 atoms, 36 k-points): 8.4 min on 4 vCPUs (AMD EPYC 9R45).", "Our DFT code, r²SCAN DFPT Γ-point phonons with their ground state (16 atoms, 36 k-points): 23 min on 16 vCPUs (AMD EPYC).", "pydefect, finite-size charge corrections, 56 runs: 1 to 4 s each on 4 vCPUs, summing to 2.1 min.", "Its runs, timed or not, include those on the perfect crystal, and the semilocal search for the defect's structures."]}}